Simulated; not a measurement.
{"formula": "NbRuSi", "space_group": "Ima2", "property": "Bader charges", "method": {"name": "r²SCAN, with Bader's analysis of the density", "program": "our DFT code", "known_error": "In our tests on over 100 crystals, our DFT code's and VASP's mean charges of an element differed by 0.01 e in the median, and by about 0.3 e at most, in perchlorates, where our DFT code's match a calculation with all the electrons."}, "notes": ["Sites are numbered by element in the order of the structure's list, and are given only where an element's atoms differ by 0.05 e or more.", "A Bader charge is not an oxidation state: in a salt it's usually smaller, and in an alloy it also counts how the atoms share the space.", "Our own script averages the atoms' charges, and gives any maximum of the density on a bond between two like atoms of a non-metal or metalloid to those atoms.", "Electrons between the atoms, as in an electride, count as an atom's unless the density has a maximum there.", "The remaining notes are on the crystal's structure and ground state.", "A real form can lie above another if it is made at high pressure or temperature. DFT can also misrank two forms, as r²SCAN puts rutile above anatase, and hcp Co above bcc."], "caution": "The crystal's structure or ground state is in some doubt; see the notes after the results.", "structure": {"cell": {"a": 7.241, "b": 11.189, "c": 6.501}, "sites": [["Nb", "4b", 0.25, 0.001, 0], ["Nb", "4b", 0.25, 0.2188, 0.3628], ["Nb", "4b", 0.25, 0.6964, 0.8764], ["Ru", "4a", 0, 0, 0.3342], ["Ru", "8c", 0.034, 0.624, 0.2042], ["Si", "4b", 0.25, 0.0294, 0.5853], ["Si", "8c", 0.003, 0.667, 0.5802]], "relaxed_in": "r²SCAN", "starting_structure": "a calculated one from the Materials Project"}, "values": {"mean_charges_e": {"Nb": 1.24, "Ru": -0.85, "Si": -0.39}, "charges_of_unlike_sites_e": {"Nb1": 1.24, "Nb2": 1.19, "Nb3": 1.3, "Si1": 0.13, "Si2": -0.66}, "mean_basin_volumes_Å3": {"Nb": 13.3, "Ru": 16.8, "Si": 13.7}}, "ground_state": {"method": "r²SCAN", "program": "our DFT code", "energy_above_hull_meV_per_atom": 20, "magnetic_order": "none"}, "notes_on_the_results": {"notes": ["The remaining notes are on the crystal's structure and ground state.", "The crystal lies 20 meV per atom above another structure of this formula, one built by analogy with a form of NbFeSi, in space group Pnma."]}, "run_times": {"this_property": ["Our DFT code, r²SCAN single point with Bader charges (18 atoms, 384 k-points): 32 s on 16 vCPUs (AMD EPYC)."]}}